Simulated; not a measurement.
{"formula": "CrTiV2O10", "space_group": "P-4m2", "property": "a calculation that gave no result", "of": {"calculation": "a search for hops in a learned potential", "settings": {"ion": "O", "by": "interstitial"}}, "method": {"name": "a search for hops in a learned potential, for the crystal as relaxed in r²SCAN+rVV10", "program": "UPET 0.3.1, and the DFT code"}, "notes": ["The remaining notes are on the crystal's structure and ground state.", "The gap in r²SCAN+rVV10 is typically 20 to 30% too narrow, by our tests."], "structure": {"cell": {"a": 6.54, "c": 4.124}, "sites": [["Cr", "1a", 0, 0, 0], ["Ti", "1b", 0.5, 0.5, 0], ["V", "2g", 0, 0.5, 0.1409], ["O", "2g", 0, 0.5, 0.7561], ["O", "4j", 0.2039, 0, 0.7701], ["O", "4k", 0.2672, 0.5, 0.243]], "relaxed_in": "r²SCAN+rVV10", "starting_structure": "a calculated one from the Materials Project"}, "ground_state": {"method": "r²SCAN+rVV10", "program": "dft", "energy_above_hull_meV_per_atom": 88, "magnetic_order": "none"}, "notes_on_the_results": {"notes": ["No barrier is given for interstitial O, since the search in the learned potential failed to reach the saddle of a hop that may decide the barrier, and a second search, in PET-OMat, gave no sound path either. So DFT had no sound path to calculate. The search ran in the learned potential PET-MAD, in a supercell of 56 atoms that repeats every 9.2 Å, with the crystal's lattice held. The interstitial and its saddles were then relaxed again in a cell of 280 atoms (16.5 Å), whose energies are given. The potential has no notion of charge. The interstitial can rest in several forms. Form A is a pair of O atoms 1.44 Å apart that share one O3 site. Form B, which is 0.22 eV higher, is at (0.37, 0.42, 0.46), with 2 Ti at 1.96 to 2.19 Å and 1 O at 1.47 Å. Form C, which is 0.47 eV higher, is at (0.39, 0.00, 0.24), with 1 V at 1.79 Å and 1 O at 1.42 Å. Form D, which is 0.73 eV higher, is at (0.17, 0.14, 0.29), with 1 Cr at 1.76 Å and 1 O at 1.43 Å. Energies are counted from the interstitial's lowest form. The interstitial's lowest hops are one from form A to form B, in which 2 atoms move together, by 0.91 and 0.76 Å, with its saddle at 0.39 eV; one from form D to form D, in which 2 atoms move together, by 1.23 and 1.23 Å, at 0.99 eV; one from form B to form D, in which 2 atoms move together, by 2.93 and 1.23 Å, at 1.61 eV; one from form A to form B, in which 3 atoms move together, by 2.84, 1.22 and 0.76 Å, at 1.90 eV; one from form A to form A, in which 3 atoms move together, by 2.79, 0.79 and 0.76 Å, at 1.90 eV. Of 40 candidate hops, 8 were followed to a saddle. The search dropped 3 of the 40 beforehand, for lying over about 5 eV halfway or for sliding to another resting place. As the potential relaxes them, without DFT, the hops that it followed to a saddle cross the crystal in the ab plane at 1.61 eV, which is at best an upper limit. That figure doesn't count as a value. As the potential relaxes it, a form of the interstitial has equivalent places 0.6 Å apart, which the search counts as one. No saddle was sought for the step between them, so if the path needs that step, the barrier may be higher. Halfway along, and roughly relaxed by the potential in the smaller cell, 2 hops whose saddles weren't reached lie at 0.30 eV and 0.83 eV. The search broke down there, so that is no result. One of their bands had its highest image at 2.79 eV when given up, which is no result either. The search was then repeated with PET-OMat as the potential. As the potential relaxes them, without DFT, the hops that it followed to a saddle cross the crystal in the ab plane at 1.54 eV, which is at best an upper limit. That figure doesn't count as a value. As the potential relaxes it, a form of the interstitial has equivalent places 0.7 Å apart, which the search counts as one. No saddle was sought for the step between them, so if the path needs that step, the barrier may be higher. Halfway along, and roughly relaxed by the potential in the smaller cell, one hop whose saddle wasn't reached lies at 0.55 eV. The search broke down there, so that is no result. Its band had its highest image at 1.97 eV when given up, which is no result either. Every barrier, place, length and energy here, but the perfect crystal's, comes from structures that the learned potential relaxed and DFT didn't. Fixed settings of the search for hops, unless a run says otherwise: BFGS relaxes the defect's forms to 0.015 eV/Å or for 150 steps, whichever comes first. Each hop is first relaxed halfway along, in up to 5 of the roomiest ways past the atoms in between. Only hops that may bear on a barrier, and a few more, get a band, by one of those ways. Another way gets one only if its middle lies below that band's top, so a lower way can be missed. A band starts with 5 to 9 images between its ends, and has springs of 1 eV/Å² and the improved tangent. FIRE moves it to 0.3 eV/Å or for 25 steps, and then, with its top image climbing and looser limits for the others, to 0.04 eV/Å or for 80 steps. A band that passes a resting place is split there. A top image that hasn't settled is then moved on its own, by BFGS. A hop is given up if its ends relax to other places, if over 0.12 eV/Å is left on its top image, or if an atom jumps over 2.2 Å between images. In a larger cell BFGS relaxes each form and saddle to 0.01 eV/Å or for 110 steps, with a saddle kept from moving along its unstable mode, or along its band if none is found. It counts as lost there if its fastest atom's distance to one of its 4 nearest neighbours changes by over 0.3 Å. Any band still running 120 minutes into the search is stopped, and so is any relaxation at 180 minutes. Fixed settings of the denser bands in PET-MAD: up to 12 hops that still have no saddle, and may decide the easiest path or the barrier that was asked for, get such bands from two starts, and keep the lower. Those have 7 to 35 images between their ends, whatever number the run has set, and springs of 5 eV/Å². FIRE moves them whole for up to 250 steps, and only then do their top images climb, by BFGS. They are given up 220 minutes into the search, and in this potential the search's other two limits on time are 180 minutes longer than usual. Within one search, any second potential only recalculates the energies, with no atom moved, and its figures aren't given here."]}, "run_times": {"this_calculation": ["The learned potential PET-MAD, relaxations and nudged elastic bands for an interstitial's hops, then single points of the smaller cell in PET-OMat (57 atoms, at least 8 paths, minima and saddles relaxed again with 281 atoms): 4.0 h on 16 vCPUs (Intel Xeon).", "The learned potential PET-OMat, relaxations and nudged elastic bands for an interstitial's hops, then single points of the smaller cell in PET-MAD (57 atoms, at least 7 paths, minima and saddles relaxed again with 281 atoms): 4.1 h on 16 vCPUs (AMD EPYC).", "Together these used 129 vCPU-hours."]}}